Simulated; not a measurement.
{"formula": "La2RhAu3", "space_group": "Pmm2", "property": "optical response and colour of a metal", "method": {"name": "r²SCAN", "program": "dft", "known_error": "In our tests on 21 metals, its reflectance near 633 nm missed the measured one by 4 percentage points in the median, but by 19 to 28 in copper, TiN and AuAl₂, and in an earlier test by 38 in VN."}, "notes": ["The spectrum is that of independent particles, without local fields or spin–orbit coupling. The free electrons' damping isn't calculated, but taken as 0.1 eV. The transitions between bands are smeared by 0.1 eV, and their lifetimes, which would smooth peaks and dips, are left out.", "A reflectance is a flat surface's at normal incidence, and the colour is that of its mirror reflection in daylight. They and ε are means over polarisations. The film is free-standing and has that mean ε, and the sunlight is AM1.5G. The sphere is far smaller than the wavelength, and a value for a range is a mean over photon energy.", "r²SCAN puts the filled d bands of Au too high, so any transitions from them begin too low, in a true metal by some tenths of an eV. r²SCAN misplaces the f levels of La, so the transitions from or to them are unreliable.", "The lowest plasmon is taken as the first energy at which ε₁ rises through zero with an ε₂ under 2, or under 5 if that zero is sharp. The strongest peak of energy loss can lie far higher. Over 8 eV ε₁ often grazes zero, so the plasmon can be many eV wide, and another zero could have counted. Its energy hasn't been tested against measurement."], "structure": {"cell": {"a": 3.876, "b": 5.009, "c": 7.487}, "sites": [["La", "1a", 0, 0, 0], ["La", "1b", 0, 0.5, 0.4739], ["Rh", "1c", 0.5, 0, 0.2638], ["Au", "1c", 0.5, 0, 0.6308], ["Au", "1d", 0.5, 0.5, 0.1623], ["Au", "1d", 0.5, 0.5, 0.799]], "relaxed_in": "r²SCAN", "starting_structure": "a calculated one from the Alexandria database"}, "values": {"unscreened_plasma_energy_of_free_electrons_eV": 3.23, "least_unscreened_plasma_energy_over_polarisations_eV": 2.61, "polarisation_of_plasmon_and_onset": "along b", "lowest_plasmon_eV": 10.82, "interband_onset_eV": null, "reflectance_percent": {"450 nm": 46, "550 nm": 50, "633 nm": 49, "650 nm": 49}, "permittivity_at_633_nm": {"ε1": 0.42, "ε2": 16}, "interband_ε2": {"0.5 eV": 61, "0.75 eV": 41, "1 eV": 26, "1.25 eV": 24, "1.5 eV": 21, "2 eV": 16, "3 eV": 11, "5 eV": 7.2}, "colour_CIELAB": {"L*": 76, "a*": -1, "b*": 3, "C*": 3}, "sunlight_absorbed_by_an_opaque_piece_percent": 45, "daylight_through_a_10_nm_film_percent": 29, "width_of_hyperbolic_range_eV": 0.0, "absorption_of_a_small_sphere_in_water_um2_per_um3": {"400 to 700 nm": 18, "700 to 1350 nm": 6.8}, "mean_interband_ε2_from_800_to_2500_nm": 32}, "ground_state": {"method": "r²SCAN", "program": "dft", "energy_above_hull_meV_per_atom": 56, "magnetic_order": "none"}, "notes_on_the_results": {"notes": ["The free electrons' plasma energy is 3.23 eV (3.2 along a, 3.8 along b and 2.6 along c). The plasmon is given for light polarised along b, where the crystal conducts best. That polarisation's ε₁ first rises through zero at 4.01 eV, but with an ε₂ of 6.3 that is too damped to count as a plasmon. The lowest zero that is sharp, or has little loss, is the plasmon at 10.82 eV.", "For light polarised along b, the ε₂ of the transitions between bands is already over 1 at 0.3 eV, the lowest energy that is looked at, so no onset is given. A clear window, in which it stays under 1 just above the plasmon, is looked for only where the plasmon lies under 5 eV.", "At 633 nm, by axis, ε is 4.2 + 12i along a, −2.1 + 14i along b and −0.88 + 22i along c. Depending on the polarisation, it reflects 41% along a, 51% along b and 56% along c, a contrast of 15 points.", "The absorption of a small sphere of it in water has no strong, clear peak between 0.5 and 5 eV, but rises to 61 μm² per μm³ by 5 eV. The sphere's plasmon needs ε₁ near −3.5 and a small ε₂.", "From 0.95 eV to 5.26 eV, ε₁ is negative for one polarisation and positive for another, and that is the widest of several such stretches. But to count as hyperbolic it has to be larger in size than ε₂ in both, and no such range is 0.05 eV wide. Within that stretch it comes nearest at 4.80 eV, where ε is 2.0 + 7.8i along a, −0.69 + 5.9i along b and −2.2 + 7.3i along c."]}, "run_times": {"this_property": ["r²SCAN single point with independent-particle optics (6 atoms, 384 k-points, 192-point k-mesh for the optics, 120 bands, k·p interpolation between the k-points): 1.7 min on 4 vCPUs (AMD EPYC)."]}}